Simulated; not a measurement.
{"formula": "CeCu2Si2", "space_group": "I4/mmm", "property": "the elastic constants, and the bulk, shear and Young's moduli", "method": {"name": "small strains, starting from the crystal as relaxed in PBE+D3", "program": "our DFT code", "run_in": "PBE+D3", "as_run": ["Our DFT code strained the relaxed crystal, in PBE+D3."], "in_general": "The cell is strained slightly along each independent direction, its atoms are relaxed, and the elastic constants are read from the stresses, in the ground state's own method and magnetic order. The moduli are Hill's means for a dense polycrystal at 0 K. They say how a perfect crystal gives at first, and nothing of when it yields or breaks. Our DFT code, VASP or ABINIT gives the forces and stresses, and our own scripts fit the constants to them. Outside our DFT code they also relax the atoms, and they correct VASP's stress for its cutoff."}, "notes": ["Our DFT code strained the relaxed crystal, in PBE+D3."], "values": {"bulk_modulus_in_GPa": 128, "shear_modulus_in_GPa": 83, "Young's_modulus_in_GPa": 204}, "structure": {"cell": {"a": 4.025, "c": 9.71}, "sites": [["Ce", "2a", 0, 0, 0], ["Cu", "4d", 0, 0.5, 0.25], ["Si", "4e", 0, 0, 0.3797]], "relaxed_in": "PBE+D3", "starting_structure": "a measured one from the Crystallography Open Database"}, "notes_on_the_results": {"notes": ["Elastic constants in GPa (atoms relaxed under strains of about 2%, x along a and y in the plane of a and b): C₁₁ = 230, C₁₂ = 58.2, C₁₃ = 92.3, C₃₃ = 211, C₄₄ = 102, C₆₆ = 76.8.", "A polycrystal, by Hill's mean: bulk modulus 128 GPa, shear modulus 82.7 GPa, Young's modulus 204 GPa, Poisson's ratio 0.24."]}, "run_times": {"this_calculation": ["Our DFT code, PBE+D3 relaxation in a fixed cell for the elastic constants, 4 runs (5 atoms, 17×17×17 k-mesh): from 31 s (4 steps) to 77 s (5 steps) on 16 vCPUs (AMD EPYC), summing to 3.5 min."]}}